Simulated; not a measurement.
{"material": "amorphous LaAlO₃", "defect": "Co in place of Al", "method": "These results are calculated by density functional theory, in the hybrid HSE06 unless a key names another functional. The film is modelled by 6 periodic cells, with no surface, which were chosen from 8 for a low energy and a wide gap. First the learned potential PET-MAD-S 1.6 quenched them from the melt at about 60 K/ps, with springs to keep hot anions from pairing. r²SCAN then aged each by keeping whichever of over 100 local disturbances lowered it, and r²SCAN+rVV10 relaxed it to zero stress. Plain r²SCAN then relaxed its atoms once more. Each site is a random Al atom of a cell. The film only relaxes about the defect, and isn't melted or annealed with it, so an impurity that was there during growth may be bonded otherwise. Our plane-wave PAW DFT code relaxed each charge at fixed volume and spin, first in r²SCAN (500 eV) from distorted starts and from the neighbouring charges' structures, and then in HSE06 (450 eV) from the best of those, at the k-point (¼, ¼, ¼), with Γ too for the band edges. Spin–orbit coupling and zero-point motion are left out. Charged cells have Kumagai and Oba's correction, and vertical levels that of Gake et al., both in our own code, with the film's dielectric constants from perturbation theory in r²SCAN, at Γ in one to three of its cells.", "known_error": "In our tests, mostly on vacancies, H and main-group guests in oxides and nitrides, a site's thermodynamic level in HSE06 moved by 0.05 eV in VASP at the same structures (root mean square), by 0.2 in a cell four times as large, and by 0.2 with 60% more starts, which moved a mean of six sites by 0.1. Most hardly moved, and a few by 1 eV or more. Those starts moved HSE06's vertical levels by 0.4 eV, and formation energies in both HSE06 and r²SCAN by 0.2, apart from two sites in Si₃N₄. Where we compared them, HSE06's gaps of such cells lay from about 1.5 eV under measured ones (SiO₂ and AlN) to about 1 over (Nb₂O₅), so whether a level near an edge is in a real film's gap isn't settled.", "check_against_measurements": "In HSE06, eleven vertical levels in amorphous oxides were 0.9 eV from measured absorption, photoemission and detrapping energies (root mean square), which misses our bar of 0.6, though an absorption also has the attraction that these leave out. The error in a change was 1.2 eV, against 2.1 for predicting none. HSE06's thermodynamic levels in two silicate glasses failed against redox potentials in melts: under 80% of pairs were in order, and changes were worse than predicting none. A melt compensates each charge and these cells don't, and the errors follow the defect's charge, by about 1 eV for each unit.", "definitions": "A level is the Fermi level at which two relaxed charges are equal in energy, whatever barrier lies between them. A vertical level keeps the atoms of its first charge, and has no attraction between electron and hole. Each method's edges are its own highest filled and lowest empty levels of the same cell with nothing added. They can be tail states, and they and the film's own traps can lie on the miscoordinated atoms that a fast quench leaves. U is the level at which a charge gains an electron less that at which it loses one. It is given only at sites where every carrier is on or beside the defect, and the spin on the Co changes in both steps with no bond between anions made or broken, so its mean needn't be the difference of the mean levels. A carrier counts as spread if under about half of it lies in a sphere of 15 atoms' volume. So small a cell can't hold a shallow, hydrogen-like state. A state with no unpaired electron is spin-restricted. Each method has its own state of each charge, which is the lowest that it found, except that one with a spread carrier has to be 0.7 eV lower to count, and one with a carrier trapped elsewhere 0.5 eV. Charges that weren't tried can be lower, as the film itself can trap further carriers. A bond is any contact within 0.45 Å of the covalent radii's sum that no third atom bridges at over 80°. Formation energies have the Fermi level at the method's own valence edge, and exchange atoms with fcc Co and fcc Al. They leave out what the glass itself gained, where undoing the defect shows a gain. If the Co held all the change, its formal valence would be the charge plus 3. An atom's spin or share is that in its Voronoi cell.", "charges_tried": ["+1", "0", "−1", "−2"], "site": "6 of 6", "place_angstrom": [9.94, 8.57, 10.46], "bonds_of_the_Al_that_was_there_in_r2scan": "O at 1.71, O at 1.72, O at 1.77, O at 1.79 Å", "the_host_cells_atoms_by_number_of_bonds_in_r2scan": {"Al": {"4": 16, "5": 5}, "La": {"6": 9, "7": 7, "8": 5}, "O": {"3": 21, "4": 41, "5": 1}}, "structure_before_relaxing_made_from_the_r2scan_host": {"lattice_angstrom": [[11.279, -0.109, -0.594], [-0.114, 11.239, 0.121], [-0.589, 0.108, 11.997]], "positions_angstrom": {"Al1": [1.31, 3.86, 5.98], "Al2": [10.45, 3.43, 3.3], "Al3": [5.85, 9.24, 1.19], "Al4": [0.14, 8.69, 5.21], "Al5": [9.59, 3.07, 6.33], "Al6": [3.1, 6.09, 8.29], "Al7": [7.46, 5.96, 12.18], "Al8": [9.51, 1.26, 1.74], "Al9": [6.97, 2.63, 9.95], "Al10": [7.73, 1.95, 4.01], "Al11": [1.02, 6.56, 10.64], "Al12": [4.09, 8.03, -1.28], "Al13": [3.2, 5.83, 5.51], "Al14": [5.57, 4.39, 4.13], "Al15": [6.9, 6.48, 2.33], "Al16": [8.65, 10.23, 0.07], "Al17": [3.39, 0.26, 1.31], "Al18": [0.38, 6.06, 7.49], "Al19": [2.9, 1.43, 7.67], "Al20": [5.07, 5.32, 10.15], "La21": [3.29, 6.24, 1.86], "La22": [3.0, 9.24, 7.44], "La23": [2.47, 3.36, 10.62], "La24": [6.49, 8.39, 9.4], "La25": [5.67, 3.47, 7.23], "La26": [9.36, 8.52, 7.25], "La27": [5.06, 0.09, 10.19], "La28": [9.08, 5.77, 5.07], "La29": [-0.38, 6.76, 2.0], "La30": [3.41, 9.26, 3.7], "La31": [6.19, -0.03, 6.46], "La32": [8.96, 0.56, 8.91], "La33": [5.91, 2.95, 1.12], "La34": [8.55, 9.72, 3.63], "La35": [10.47, 3.39, 11.4], "La36": [0.28, 0.66, 5.88], "La37": [0.44, 10.24, 2.09], "La38": [1.14, 11.13, 10.22], "La39": [2.35, 2.95, 2.93], "La40": [5.87, 7.34, 5.69], "La41": [8.49, 5.42, 9.06], "O42": [10.05, 6.24, 7.57], "O43": [7.8, 10.11, 7.71], "O44": [4.28, 4.52, 11.52], "O45": [10.02, 9.05, 0.05], "O46": [1.57, 4.68, 1.62], "O47": [5.45, 8.87, -0.49], "O48": [0.56, 2.77, 4.67], "O49": [4.42, 1.54, 6.82], "O50": [6.34, 4.17, 9.41], "O51": [10.55, 2.68, 1.72], "O52": [10.29, 0.15, 2.89], "O53": [5.69, 7.78, 2.22], "O54": [6.78, 5.72, 3.92], "O55": [6.08, 1.93, 11.24], "O56": [4.24, 6.98, 9.54], "O57": [7.68, 0.33, 4.65], "O58": [6.68, 1.51, 8.58], "O59": [2.32, 4.55, 4.65], "O60": [10.34, 9.75, 5.46], "O61": [2.46, 0.36, 2.83], "O62": [4.8, 9.48, 5.58], "O63": [2.11, 10.65, 0.44], "O64": [2.74, 9.44, 9.84], "O65": [7.03, 6.85, 7.61], "O66": [8.15, 7.94, 5.11], "O67": [3.2, 1.43, 9.42], "O68": [1.76, 11.21, 7.68], "O69": [3.74, 1.91, 0.81], "O70": [6.9, 5.05, 1.28], "O71": [7.93, 1.84, 2.27], "O72": [5.0, 10.03, 8.38], "O73": [-0.17, 7.5, 11.46], "O74": [1.76, 8.05, 2.31], "O75": [3.71, 7.02, 6.89], "O76": [9.73, 0.44, 0.22], "O77": [6.35, 2.88, 4.53], "O78": [10.95, 4.28, 6.1], "O79": [9.6, 5.23, -0.3], "O80": [10.29, 5.15, 3.21], "O81": [9.19, 2.9, 4.52], "O82": [7.48, 9.91, 1.35], "O83": [4.47, 4.18, 2.79], "O84": [6.51, 6.32, 10.75], "O85": [10.36, 9.87, 9.31], "O86": [1.48, 6.78, 8.87], "O87": [7.29, 10.44, 10.52], "O88": [0.49, 1.96, 10.84], "O89": [10.61, 8.47, 3.05], "O90": [1.66, 9.57, 5.23], "O91": [8.7, 2.83, 9.94], "O92": [10.01, 1.5, 6.92], "O93": [2.48, 7.03, 11.57], "O94": [4.65, 10.42, 1.75], "O95": [8.7, 7.77, 9.56], "O96": [3.88, 4.6, 8.82], "O97": [0.07, 7.25, 6.17], "O98": [4.83, 4.97, 5.63], "O99": [0.63, 4.86, 10.64], "O100": [8.22, 4.0, 6.88], "O101": [8.39, 7.03, 1.53], "O102": [3.68, 6.97, 4.21], "O103": [1.99, 5.31, 6.94], "O104": [1.78, 2.51, 6.96], "Co105": [9.94, 8.57, 10.46]}}, "gap_in_hse06_ev": 5.2, "gap_in_r2scan_ev": 4.15, "levels": [{"charges": "+1/0", "above_valence_edge_in_hse06_ev": 0.99, "below_conduction_edge_in_hse06_ev": 4.21, "above_valence_edge_in_r2scan_ev": 0.85}, {"charges": "0/−1", "above_valence_edge_in_hse06_ev": 2.39, "below_conduction_edge_in_hse06_ev": 2.81, "above_valence_edge_in_r2scan_ev": 1.95}, {"charges": "−1/−2", "above_valence_edge_in_hse06_ev": 4.92, "below_conduction_edge_in_hse06_ev": 0.28, "above_valence_edge_in_r2scan_ev": 3.71}], "vertical_levels": [{"from_charge": "+1", "to_charge": "0", "above_valence_edge_in_hse06_ev": 2.08, "below_conduction_edge_in_hse06_ev": 3.12}, {"from_charge": "0", "to_charge": "+1", "above_valence_edge_in_hse06_ev": -0.05, "below_conduction_edge_in_hse06_ev": 5.25, "notes_on_hse06": ["Here it lies within the valence band."]}, {"from_charge": "0", "to_charge": "−1", "above_valence_edge_in_hse06_ev": 3.61, "below_conduction_edge_in_hse06_ev": 1.59}, {"from_charge": "−1", "to_charge": "0", "above_valence_edge_in_hse06_ev": 1.15, "below_conduction_edge_in_hse06_ev": 4.05}, {"from_charge": "−2", "to_charge": "−1", "above_valence_edge_in_hse06_ev": 3.47, "below_conduction_edge_in_hse06_ev": 1.73}], "u_by_charge_in_hse06_ev": {"0": 1.4, "−1": 2.53}, "states_in_hse06": [{"charge": "+1", "unpaired_electrons": 5, "carriers": "on or beside the defect", "lowest_of_the_charges_tried_at_fermi_levels": "below 0.99 eV", "formation_energy_in_r2scan_ev": 4.85, "correction_included_in_hse06_ev": 0.17, "bonds_of_the_added_Co": "O at 1.72, O at 1.73, O at 1.80, O at 1.81 Å", "atoms_with_most_spin": [{"atom": "Co105", "spin": 3.29}, {"atom": "O73", "spin": 0.47, "from_the_added_atom_angstrom": 1.7, "bonds": "Co at 1.72, Al at 1.76, La at 2.92 Å"}, {"atom": "O95", "spin": 0.47, "from_the_added_atom_angstrom": 1.7, "bonds": "Co at 1.73, La at 2.36, La at 2.47, La at 2.58 Å"}, {"atom": "O85", "spin": 0.33, "from_the_added_atom_angstrom": 1.8, "bonds": "Co at 1.81, La at 2.40, La at 2.49, La at 2.71 Å"}], "other_minima": [{"uncorrected_energy_over_this_in_hse06_ev": 0.48, "unpaired_electrons": 3}], "unpaired_electrons_tried_in_either_method": [1, 3, 5], "starts": {"HSE06": 2, "r²SCAN": 11}, "largest_force_ev_per_angstrom": 0.013}, {"charge": "0", "unpaired_electrons": 4, "carriers": "on or beside the defect", "lowest_of_the_charges_tried_at_fermi_levels": "above 0.99 eV and below 2.39 eV", "formation_energy_in_r2scan_ev": 5.7, "bonds_of_the_added_Co": "O at 1.79, O at 1.81, O at 1.87, O at 1.87 Å", "atoms_with_most_spin": [{"atom": "Co105", "spin": 3.1}, {"atom": "O73", "spin": 0.26, "from_the_added_atom_angstrom": 1.8, "bonds": "Al at 1.74, Co at 1.79, La at 2.66 Å"}, {"atom": "O95", "spin": 0.22, "from_the_added_atom_angstrom": 1.8, "bonds": "Co at 1.81, La at 2.31, La at 2.40, La at 2.47 Å"}, {"atom": "O85", "spin": 0.18, "from_the_added_atom_angstrom": 1.9, "bonds": "Co at 1.87, La at 2.36, La at 2.42, La at 2.65 Å"}], "other_minima": [{"uncorrected_energy_over_this_in_hse06_ev": 0.58, "unpaired_electrons": 2}], "unpaired_electrons_tried_in_either_method": [0, 2, 4], "starts": {"HSE06": 2, "r²SCAN": 12}, "largest_force_ev_per_angstrom": 0.045}, {"charge": "−1", "unpaired_electrons": 3, "carriers": "on or beside the defect", "lowest_of_the_charges_tried_at_fermi_levels": "above 2.39 eV and below 4.92 eV", "formation_energy_in_r2scan_ev": 7.65, "correction_included_in_hse06_ev": 0.04, "bonds_of_the_added_Co": "O at 1.89, O at 1.90, O at 1.97, O at 2.01 Å", "atoms_with_most_spin": [{"atom": "Co105", "spin": 2.67}], "unpaired_electrons_tried_in_either_method": [1, 3], "starts": {"HSE06": 2, "r²SCAN": 13}, "largest_force_ev_per_angstrom": 0.036, "relaxed_positions_of_atoms_that_moved_over_0.15_angstrom": {"La29": [-0.49, 6.88, 1.92], "O45": [10.03, 9.05, 0.25], "O46": [1.66, 4.54, 1.58], "O65": [6.9, 6.78, 7.64], "O73": [-0.18, 7.3, 11.62], "O85": [10.42, 10.02, 9.04]}}, {"charge": "−2", "unpaired_electrons": 2, "carriers": "on or beside the defect", "lowest_of_the_charges_tried_at_fermi_levels": "above 4.92 eV", "formation_energy_in_r2scan_ev": 11.36, "correction_included_in_hse06_ev": 0.29, "bonds_of_the_added_Co": "O at 1.96, O at 2.00, O at 2.08, O at 2.08 Å", "atoms_with_most_spin": [{"atom": "Co105", "spin": 2.17}], "other_minima": [{"uncorrected_energy_over_this_in_hse06_ev": 0.5, "unpaired_electrons": 4}], "unpaired_electrons_tried_in_either_method": [0, 2, 4], "starts": {"HSE06": 3, "r²SCAN": 18}, "largest_force_ev_per_angstrom": 0.029, "relaxed_positions_of_atoms_that_moved_over_0.15_angstrom": {"La29": [-0.53, 6.92, 1.86], "La37": [0.44, 10.25, 1.86], "O45": [9.94, 8.95, 0.29], "O46": [1.72, 4.47, 1.53], "O63": [2.28, 10.65, 0.43], "O73": [-0.19, 7.32, 11.63], "O85": [10.43, 10.06, 8.83], "Co105": [10.22, 8.84, 10.4]}}]}